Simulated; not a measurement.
{"material": "amorphous In₆₁Sn₃₉ oxide", "family": "amorphous oxide semiconductors", "design": {"base": "In", "second": "Sn", "second_percent": 39, "third": null, "third_percent": 0, "fourth": null, "fourth_percent": 0}, "nominal_atomic_percent": {"In": 22.63, "O": 62.89, "Sn": 14.47}, "method": "The learned potential PET-MAD-S 1.6 cooled 6 melts of about 97 atoms (starting temperature 3400 to 4000 K) at 76 to 240 K/ps, with its pressure corrected to DFT's, to 45% of their starting temperature, and then to 300 K in a few ps. r²SCAN+rVV10 then relaxed each glass's atoms and volume at 0 K. Springs kept the hot anions from pairing. So fast a quench leaves more disorder than a real glass has, and the composition may really crystallise or unmix. VASP then calculated the cells in r²SCAN+rVV10 at one k-point, without spin. A cell counts as relaxed if no force is over 0.15 eV/Å. A learned potential proposes how the ions follow a strain or a field, and directions in which it slides are pinned. That can leave one cell's modulus a fifth too high. The moduli are Voigt's averages, an upper bound. Neighbours are counted within 1.32 times the cation's usual distance to its three nearest anions, and their means are over the cations. The mean bond length averages each kind of bond's median. The formation energy is from the elements' crystals and molecules, whose runs had their own cutoff and k-meshes, with no correction. The electrons' responses are plain r²SCAN's. ε∞ is from our DFT code, by perturbation theory on a 3×3×3 mesh, with the cells as VASP had relaxed them. The ions' part of κ is VASP's, with Born charges from a finite field at one k-point. The spectrum is VASP's, of independent electrons on a 3×3×3 mesh, with the empty bands raised by HSE06's shift. Tauc's line is fitted where α is 30,000 to 200,000 per cm, and no gap is given where it ends well below the cells' lowest transitions. The index is at 633 nm, from our DFT code's ε∞, with that spectrum's dispersion.", "check_against_measurements": {"summary": "Against measurements on dense films and bulk glasses of oxides and oxynitrides, this method's mean error, and its root-mean-square error in a change, were: density 1% low and 5% (45 cases); Young's modulus 18% low and 21% (29 cases); index 1% high and 3% (34 cases); dielectric constant κ 3% low and 37% (76 cases); Tauc gap 13% low and 23% (31 cases, and 1 with no value). Over amorphous materials of all sorts, they were 1% high and 2% for 50 bond lengths, and 1% high and 13% for 53 coordination numbers. No formation energy or thermal conductivity was compared. Those cases had ε∞ from VASP's finite field at one k-point, so the index and κ with our DFT code's ε∞ haven't been compared with measurements.", "properties": {"density": {"bar": "met", "least_change_taken_as_resolved": "12%"}, "Young's modulus": {"bar": "missed, with an error in a change of 21% (23% among films), against a bar of 11% and 64% for predicting no change", "least_change_taken_as_resolved": "26%"}, "refractive index": {"bar": "missed, with an error in a change of 4.1% among films, against a bar of 3.5% and 19% for predicting no change", "least_change_taken_as_resolved": "7%"}, "dielectric constant κ": {"bar": "missed, with an error in a change of 37% (45% among films), against a bar of 15% and 90% for predicting no change", "least_change_taken_as_resolved": "57%"}, "mean bond length": {"bar": "missed, with an error in a change of 2.7% among films, against a bar of 2% and 22% for predicting no change", "least_change_taken_as_resolved": "4%"}, "mean coordination number": {"bar": "missed, with an error in a change of 13% (15% among films), against a bar of 10% and 69% for predicting no change", "least_change_taken_as_resolved": "17%"}}}, "density_g_per_cm3": {"mean": 6.852, "standard_error": 0.051, "cells": 6}, "youngs_modulus_gpa": {"mean": 121.102, "standard_error": 4.393, "cells": 6}, "refractive_index": {"mean": 2.18, "standard_error": 0.007, "cells": 4}, "static_dielectric_constant": {"mean": 16.016, "standard_error": 0.67, "cells": 4}, "mean_coordination": {"mean": 5.796, "standard_error": 0.068, "cells": 6}, "mean_bond_length_angstrom": {"mean": 2.125, "standard_error": 0.004, "cells": 6}, "formation_energy_ev_per_atom": {"mean": -1.792, "standard_error": 0.006, "cells": 6}, "reuss_lower_bound_on_youngs_modulus_gpa": 111.503, "neighbours": {"In": {"O": {"number": 5.795, "median_distance_angstrom": 2.165}}, "O": {"In": {"number": 2.09, "median_distance_angstrom": 2.165}, "Sn": {"number": 1.331, "median_distance_angstrom": 2.062}}, "Sn": {"O": {"number": 5.798, "median_distance_angstrom": 2.062}}}, "notes_on_the_results": {"remarks": ["1 of the 6 melts showed Bragg peaks at first, and ended amorphous only when cooled again, faster.", "HSE06's highest filled and lowest empty levels at Γ, which may be a defect's, lie 1.97, 2.08, 2.11, 2.23 eV apart in the cells. It puts the six levels on each side of the gap 1.09 eV further apart, on average, than r²SCAN does.", "No Tauc gap is given, since the fitted line ends below the cells' lowest transitions.", "The cells' own indices are 2.161, 2.176, 2.188, 2.194, and those cells' mean density is 6.839 g/cm³."]}, "run_times": ["r²SCAN response to a field in our DFT code, 4 runs (97 atoms): 27 to 28 s each on one H100."]}